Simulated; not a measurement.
{"formula": "CsPb(CO3)F", "space_group": "P-6m2", "property": "band gap", "method": {"name": "HSE06, without phonons or spin–orbit coupling, but for the values that name the coupling", "program": "dft", "known_error": "In our tests on ten halides of Tl or Pb, HSE06 without spin–orbit coupling missed the measured gap by 0.3 eV on average, either way."}, "notes": ["The change that spin–orbit coupling makes to the gap is from HSE06 made self-consistent with it.", "In our tests on five halides of Tl or Pb, HSE06's gap with the coupling was 0.4 to 1.0 eV narrower than the measured one."], "values": {"band_gap_eV": 4.71, "gap_type": "indirect", "valence_top_at": "H", "conduction_bottom_at": "A", "least_direct_gap_eV": 5.02, "least_direct_gap_at": "H", "band_gap_with_spin_orbit_eV": 3.98, "gap_type_with_spin_orbit": "direct, or nearly so", "least_direct_gap_with_spin_orbit_eV": 3.98}, "measured": ["The measured optical gap is 4.15 eV, at an unstated temperature, by UV-visible diffuse reflectance, taken here to be of the form with space group P-6m2 (quoted by Narsimha Rao et al., Physical Chemistry Chemical Physics, 2017).", "A measured optical gap includes the effect of vibrations, which usually narrow it, by as much as 1 eV in the widest gaps. The exciton's binding lowers it too, and only some calculations include that. It can lie above a calculated one where the gap is indirect or forbidden, or where it is read from a Tauc plot, which depends on the kind of transition that is assumed.", "Measured: band gap 4.15 eV."], "structure": {"cell": {"a": 5.414, "c": 4.985}, "sites": [["Cs", "1a", 0, 0, 0], ["Pb", "1d", "1/3", "2/3", 0.5], ["C", "1f", "2/3", "1/3", 0.5], ["O", "3k", 0.8041, 0.1959, 0.5], ["F", "1c", "1/3", "2/3", 0]], "relaxed_in": "r²SCAN", "starting_structure": "a measured one from the Crystallography Open Database"}, "ground_state": {"method": "r²SCAN", "program": "dft", "energy_above_hull_meV_per_atom": 0, "band_gap_eV": 3.98, "band_gap_with_spin_orbit_eV": 3.27, "magnetic_order": "none"}, "run_times": {"this_property": ["HSE06 single point with band energies (7 atoms, 4×4×4 k-mesh, bands at 2 k-points): 13 s on 16 vCPUs (AMD EPYC).", "HSE06 single point (7 atoms, 36 k-points): 7 s on 16 vCPUs (AMD EPYC).", "HSE06+SOC single point (7 atoms, 36 k-points): 19 s on 16 vCPUs (AMD EPYC).", "Together these used 10 vCPU-minutes."]}}